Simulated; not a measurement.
{"material": "P-3m1 ZrTe₂(0001) on P6₃/mmc Ru(0001)", "family": "joints between two conductors", "design": {"substrate": "Ru", "film": "ZrTe2", "fit": 1}, "method": "One abrupt interface between two stoichiometric slabs in vacuum, at 0 K, with the film strained to the substrate. Indices are on the axes of each space group's standard setting. Each crystal was relaxed beforehand in r²SCAN+rVV10 in VASP. The learned potential PET-MAD ranked its faces and endings, and with D3 chose the arrangement, and but for magnetic metals and some other magnets set the film's thinning and inner displacements and each slab's far face, which DFT holds as they are. r²SCAN+rVV10 in our DFT code (PAW, 480 eV, dipole correction) relaxed up to 6 Å on each side of the interface, and the same atoms of each slab alone, for up to three pairs of endings. The values are those of the pair with the highest work of separation less the cost of its two cuts, which is the potential's less what the bare slabs gain in DFT.", "check_against_measurements": {"summary": "The works were compared with published values for 30 pairs. The 6 pairs of solid elements, whose values rest on estimated surface energies, were 0.27 J/m² off (root mean square), but the 24 of a metal on a carbide, nitride or boride, mostly measured as liquid drops and then raised by 28% (the median by which the solid metals' calculated surface energies exceed their liquids' measured surface tensions), were 1.3 J/m² too high on average, and their differences hardly beat predicting none (1.15 against 1.26 J/m²). The work functions of 41 faces, nearly all of elements, were 0.31 eV off, and 0.11 eV too low on average. Works between other compounds, and the distance, are unchecked. About a fifth of the library was added after this comparison: most of its magnets, ordered alloys and semimetals, every crystal of over 24 atoms, and those with Pr, Nd or a noble gas.", "properties": {"work of separation": {"bar": "missed, with an error in a change of 1.18 J/m², against a bar of 0.45 and 1.44 for predicting no change", "least_change_taken_as_resolved": "1.45 J/m²"}, "contact potential": {"bar": "missed, with an error in a change of 0.41 eV, against a bar of 0.30 and 0.82 for predicting no change", "least_change_taken_as_resolved": "0.45 eV"}}}, "warnings": ["Nothing tests how far the two crystals would react in time, or whether this interface could be grown. Other faces, endings or oxygen contents can give very different values."], "caution": "Some of these results are doubtful; see the notes after them.", "substrate": {"formula": "Ru", "space_group": "P6_3/mmc", "lattice_lengths_A": [2.699, 2.699, 4.267], "face": "(0001)", "cells_in_the_ending": 1, "outer_planes_before_relaxing": "Ru, Ru at 2.1 Å", "bare_work_function_eV": 5.15}, "film": {"formula": "ZrTe2", "space_group": "P-3m1", "lattice_lengths_A": [3.989, 3.989, 6.779], "face": "(0001)", "cells_in_the_ending": 1, "outer_planes_before_relaxing": "Te, Zr at 1.8 Å", "on_the_relaxed_bare_face": "each element's outermost atom lies at a depth of 0.0 Å for Te and 1.7 Å for Zr", "note": "The lattice lengths are the unstrained crystal's, and the bare levels the strained film's.", "bare_work_function_eV": 5.05}, "fit": "4 cells of ZrTe₂(0001) on 9 of Ru(0001), with [2-1-10] along [11-20], in 56.8 Å² and 78 atoms; the film is strained by +1.5% and +1.5% in the plane and −1.8% along its normal", "values": {"work_of_separation_J_per_m2": 1.56, "shortest_distance_across_A": 2.58, "contact_potential_eV": -0.1}, "standard_errors": {}, "definitions": {"work_of_separation_J_per_m2": "The energy to part the interface into two relaxed slabs, with the film still strained.", "shortest_distance_across_A": "The shortest distance between an atom of the substrate and one of the film.", "contact_potential_eV": "The film's work function less the substrate's, on the bare faces that join."}, "search": ["the learned potential PET-MAD, with D3's dispersion, relaxed 32 placings, and has a work of separation of 1.60 J/m² for this one", "Ru ends, before relaxing and in one cell of its face, in Ru, Ru at 2.1 Å", "ZrTe₂ ends, before relaxing and in one cell of its face, in Te, Zr at 1.8 Å"], "other_endings": [], "bonding": "shortest distance across 2.58 Å (Te–Ru, the film's atom first); contacts within 1.17 times their covalent radii and 0.7 Å of both atoms' shortest: Te–Ru 17.6 per nm² at 2.58–3.32 Å", "structure": {"cell_A": [[8.097, 0.0, 0.0], [-4.049, 7.013, 0.0], [0.0, 0.0, 38.4]], "symbols": "Ru Ru Ru Ru Ru Ru Ru Ru Ru Ru Ru Ru Ru Ru Ru Ru Ru Ru Ru Ru Ru Ru Ru Ru Ru Ru Ru Ru Ru Ru Ru Ru Ru Ru Ru Ru Ru Ru Ru Ru Ru Ru Ru Ru Ru Ru Ru Ru Ru Ru Ru Ru Ru Ru Te Zr Te Te Zr Te Te Zr Te Te Zr Te Te Zr Te Te Zr Te Te Zr Te Te Zr Te", "substrate_atoms": 54, "positions_from_the_learned_potential_A": [[0.0, 1.56, 7.62], [1.35, 0.78, 9.67], [-0.0, 1.56, 11.83], [1.35, 0.78, 13.95], [-0.01, 1.56, 16.1], [1.35, 0.78, 18.11], [-1.35, 3.89, 7.62], [0.0, 3.12, 9.67], [-1.35, 3.89, 11.83], [-0.0, 3.12, 13.94], [-1.35, 3.9, 16.11], [0.02, 3.11, 18.15], [-2.7, 6.23, 7.62], [-1.35, 5.45, 9.67], [-2.7, 6.23, 11.83], [-1.35, 5.45, 13.94], [-2.7, 6.22, 16.1], [-1.34, 5.46, 18.15], [2.7, 1.56, 7.62], [4.05, 0.78, 9.67], [2.7, 1.56, 11.83], [4.05, 0.78, 13.94], [2.71, 1.56, 16.1], [4.04, 0.77, 18.15], [1.35, 3.89, 7.62], [2.7, 3.12, 9.67], [1.35, 3.89, 11.83], [2.7, 3.12, 13.94], [1.35, 3.9, 16.08], [2.69, 3.11, 18.15], [0.0, 6.23, 7.62], [1.35, 5.45, 9.67], [-0.0, 6.23, 11.83], [1.35, 5.45, 13.93], [0.01, 6.23, 16.08], [1.35, 5.45, 18.14], [5.4, 1.56, 7.62], [6.75, 0.78, 9.67], [5.4, 1.56, 11.83], [6.75, 0.78, 13.94], [5.4, 1.55, 16.11], [6.76, 0.77, 18.15], [4.05, 3.89, 7.62], [5.4, 3.12, 9.67], [4.05, 3.89, 11.83], [5.4, 3.12, 13.95], [4.04, 3.9, 16.11], [5.4, 3.12, 18.15], [2.7, 6.23, 7.62], [4.05, 5.45, 9.67], [2.7, 6.23, 11.83], [4.05, 5.45, 13.94], [2.69, 6.23, 16.08], [4.05, 5.47, 18.15], [5.42, 0.79, 30.78], [5.42, 3.12, 29.04], [-0.65, 1.96, 27.3], [5.41, 0.77, 24.07], [5.41, 3.13, 22.41], [-0.71, 1.98, 20.54], [1.38, 0.79, 30.78], [1.37, 3.12, 29.04], [3.4, 1.96, 27.3], [1.36, 0.79, 24.14], [1.36, 3.07, 22.37], [3.42, 1.99, 20.54], [3.4, 4.3, 30.78], [3.39, 6.62, 29.04], [-2.68, 5.47, 27.3], [3.37, 4.3, 24.07], [3.43, 6.66, 22.37], [-2.69, 5.42, 20.54], [-0.65, 4.3, 30.78], [-0.66, 6.62, 29.04], [1.37, 5.47, 27.3], [-0.65, 4.31, 24.07], [-0.72, 6.66, 22.36], [1.35, 5.46, 20.72]], "relaxed_positions_A": [[0.0, 1.56, 7.62], [1.35, 0.78, 9.67], [-0.0, 1.56, 11.83], [1.38, 0.76, 13.99], [0.01, 1.55, 16.1], [1.36, 0.77, 18.12], [-1.35, 3.89, 7.62], [0.0, 3.12, 9.67], [-1.35, 3.89, 11.83], [0.03, 3.1, 13.98], [-1.34, 3.89, 16.11], [0.02, 3.1, 18.15], [-2.7, 6.23, 7.62], [-1.35, 5.45, 9.67], [-2.7, 6.23, 11.83], [-1.32, 5.43, 13.98], [-2.69, 6.23, 16.11], [-1.34, 5.47, 18.16], [2.7, 1.56, 7.62], [4.05, 0.78, 9.67], [2.7, 1.56, 11.83], [4.08, 0.76, 13.98], [2.71, 1.55, 16.11], [4.04, 0.77, 18.16], [1.35, 3.89, 7.62], [2.7, 3.12, 9.67], [1.35, 3.89, 11.83], [2.73, 3.1, 13.98], [1.36, 3.89, 16.09], [2.69, 3.1, 18.15], [0.0, 6.23, 7.62], [1.35, 5.45, 9.67], [-0.0, 6.23, 11.83], [1.38, 5.44, 13.97], [0.01, 6.22, 16.1], [1.36, 5.45, 18.14], [5.4, 1.56, 7.62], [6.75, 0.78, 9.67], [5.4, 1.56, 11.83], [6.78, 0.76, 13.98], [5.41, 1.55, 16.11], [6.77, 0.77, 18.16], [4.05, 3.89, 7.62], [5.4, 3.12, 9.67], [4.05, 3.89, 11.83], [5.43, 3.1, 13.98], [4.05, 3.89, 16.11], [5.41, 3.11, 18.16], [2.7, 6.23, 7.62], [4.05, 5.45, 9.67], [2.7, 6.23, 11.83], [4.08, 5.44, 13.98], [2.71, 6.23, 16.09], [4.06, 5.47, 18.15], [5.44, 0.77, 30.79], [5.43, 3.1, 29.05], [-0.64, 1.94, 27.31], [5.42, 0.77, 24.1], [5.39, 3.13, 22.45], [-0.72, 1.98, 20.55], [1.39, 0.77, 30.79], [1.39, 3.1, 29.05], [3.41, 1.94, 27.31], [1.37, 0.78, 24.13], [1.35, 3.09, 22.4], [3.42, 1.99, 20.56], [3.42, 4.28, 30.79], [3.41, 6.6, 29.05], [-2.66, 5.45, 27.31], [3.37, 4.3, 24.11], [3.41, 6.65, 22.4], [-2.7, 5.4, 20.56], [-0.63, 4.28, 30.79], [-0.64, 6.6, 29.05], [1.39, 5.45, 27.31], [-0.65, 4.29, 24.1], [-0.7, 6.65, 22.39], [1.36, 5.46, 20.72]], "largest_force_eV_per_A": 0.038}, "notes_on_the_results": {"warnings": ["ZrTe₂ has few states at its Fermi level, which its faces, strain or doping can therefore move, and it's calculated without spin–orbit coupling."]}, "run_times": ["structure search with the learned potential PET-MAD and D3 (78 atoms): 79 s on 16 vCPUs (Intel Xeon).", "r²SCAN+rVV10 relaxation of a slab in our DFT code, 3 runs (24 to 78 atoms): 22 to 93 s each on 16 vCPUs (AMD EPYC).", "r²SCAN+rVV10 single point of a slab in our DFT code (78 atoms): 218 s on 60 vCPUs (Intel Xeon).", "r²SCAN+rVV10 single point of a slab in our DFT code, 2 runs (24 to 54 atoms): 59 to 73 s each on 16 vCPUs (AMD EPYC)."]}